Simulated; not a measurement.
{"formula": "BaTa2N4", "space_group": "Cc", "property": "Pockels effect", "method": {"name": "r²SCAN perturbation theory for χ⁽²⁾, the Raman tensors, the Born charges and the vibrations at Γ, in a clamped cell at 0 K and at low optical frequency", "program": "The DFT code, with our own scripts for combining those by Veithen, Gonze and Ghosez's formula", "known_error": "In our tests on ten bulk crystals with gaps over 1.5 eV in r²SCAN, a main entry was typically 16% from the measured one and 0.6 to 1.3 times it, but three or four times off against films of AlN and GaN, and other entries were rougher."}, "notes": ["r is in Voigt's notation, with x along a, y along b and z normal to both. Symmetry gives the entries that aren't listed, and all change sign in the inverted crystal.", "Each largest value is over all polarisations of the light and directions of the field. The field's sense, which isn't given, is the one that makes r positive, and its parts' signs follow that.", "A field E changes the refractive index n by −n³rE/2.", "The electrons' and the ions' parts are given for the six largest entries only.", "The values leave out spin–orbit coupling.", "The remaining notes are on the crystal's structure and ground state.", "The gap in r²SCAN is typically 20 to 30% too narrow, by our tests."], "caution": "The crystal's structure or ground state is in some doubt; see the notes after the results.", "structure": {"cell": {"a": 8.543, "b": 13.991, "c": 6.14, "beta": 132.33}, "sites": [["Ba", "4a", 0, 0.1111, 0], ["Ta", "4a", 0.0827, 0.4337, 0.7185], ["Ta", "4a", 0.266, 0.2245, 0.7566], ["N", "4a", 0.0222, 0.2399, 0.3421], ["N", "4a", 0.1903, 0.4821, 0.5446], ["N", "4a", 0.2236, 0.3175, 0.9411], ["N", "4a", 0.2824, 0.0967, 0.9079]], "relaxed_in": "r²SCAN", "starting_structure": "a calculated one from the Alexandria database"}, "values": {"largest_r_pm_per_V": 4.38, "largest_n3r_pm_per_V": 47.0, "largest_n3r_over_the_permittivity_along_the_field_pm_per_V": 4.14, "of_the_largest_r": {"light_polarised": "at θ = 83° from z and φ = 180° from x", "field": "at θ = 77° from z and φ = 0° from x", "electrons_part_pm_per_V": 1.96, "ions_part_pm_per_V": 2.42, "clamped_permittivity_along_the_field": 11.5, "vibrations_that_give_most": [{"frequency_cm-1": 679, "part_pm_per_V": 0.53, "kinetic_energy": "97% on N"}, {"frequency_cm-1": 75, "part_pm_per_V": 0.53, "kinetic_energy": "55% on Ta and 35% on Ba"}, {"frequency_cm-1": 88, "part_pm_per_V": 0.39, "kinetic_energy": "62% on Ta and 30% on Ba"}]}, "of_the_largest_n3r_over_the_permittivity": {"light_polarised": "along a", "field": "along a", "refractive_index": 2.216, "r_pm_per_V": 4.25, "electrons_part_pm_per_V": 1.96, "ions_part_pm_per_V": 2.29, "clamped_permittivity_along_the_field": 11.2, "vibrations_that_give_most": [{"frequency_cm-1": 75, "part_pm_per_V": 0.46, "kinetic_energy": "55% on Ta and 35% on Ba"}, {"frequency_cm-1": 723, "part_pm_per_V": 0.43, "kinetic_energy": "94% on N"}]}, "r_pm_per_V": {"r11": -4.25, "r23": -2.64, "r42": -1.87, "r31": 1.62, "r53": 1.44, "r33": 0.85, "r13": -0.68, "r51": 0.4, "r62": 0.24, "r21": 0.22}, "electrons_parts_pm_per_V": {"r11": -1.96, "r23": -1.06, "r42": -1.09, "r31": 0.94, "r53": 0.97, "r33": 0.77}, "ions_parts_pm_per_V": {"r11": -2.29, "r23": -1.58, "r42": -0.78, "r31": 0.68, "r53": 0.46, "r33": 0.08}, "refractive_indices_for_light_polarised": {"at θ = 62° from z and φ = 180° from x": 2.184, "along b": 2.315, "at θ = 28° from z and φ = 0° from x": 2.332}}, "ground_state": {"method": "r²SCAN", "program": "dft", "energy_above_hull_meV_per_atom": 34, "magnetic_order": "none"}, "notes_on_the_results": {"notes": ["The electrons' response keeps r²SCAN's own gap, which is about 3.0 eV on its k-mesh, though a mesh can miss the band edges. The cell is clamped, as above its acoustic resonances, so the part that a piezoelectric strain adds is left out.", "The product n³r is largest for about the same light and field as r.", "The remaining notes are on the crystal's structure and ground state.", "The crystal lies 34 meV per atom above another structure of this formula, one from the Materials Project in space group Pa-3."]}, "run_times": {"this_property": ["r²SCAN DFPT Raman tensors and χ⁽²⁾ with their ground state (14 atoms, 3×3×3 k-mesh, further k-points of its own for the field's response): 2.6 min on 16 vCPUs (Intel Xeon).", "r²SCAN DFPT Γ-point phonons, permittivity and Born charges with their ground state (14 atoms, 32 k-points, further k-points of its own for the field's response): 33 s on 16 vCPUs (AMD EPYC).", "Together these used 50 vCPU-minutes."]}}